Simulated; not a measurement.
{"formula": "Ba3Fe2RhO9", "space_group": "P6_3mc", "property": "band gap and magnetic moments under pressure", "method": {"name": "r²SCAN+U (U = 2.5 eV on Fe), from cells of slightly less and more volume with the shape and atoms relaxed, at 0 K", "program": "dft", "known_error": "In our tests of r²SCAN on nine mostly stiff crystals without moments, the gap's dE/d ln V was on average 1.0 eV from the measured one and its dE/dP 7 meV per GPa, though a soft crystal's error per GPa can be many times that, and those tests say nothing of a magnet's slopes."}, "notes": ["The remaining notes are on the crystal's structure and ground state.", "r²SCAN+U can choose the wrong magnetic order, or give one to a crystal that really has none."], "caution": "The crystal's structure or ground state is in some doubt; see the notes after the results.", "values": {"gap_slope_with_pressure_meV_per_GPa": -14.0, "gap_slope_with_log_volume_eV": 1.73, "least_direct_gap_slope_with_log_volume_eV": 1.73, "log_moment_slope_with_log_volume": 0.25, "hydrostatic_bulk_modulus_GPa": 123}, "structure": {"cell": {"a": 5.74, "c": 14.092}, "sites": [["Ba", "2a", 0, 0, 0], ["Ba", "2b", "1/3", "2/3", 0.1585], ["Ba", "2b", "1/3", "2/3", 0.8415], ["Fe", "2a", 0, 0, 0.2418], ["Fe", "2b", "1/3", "2/3", 0.6036], ["Rh", "2b", "1/3", "2/3", 0.4082], ["O", "6c", 0.1704, 0.8296, 0.3329], ["O", "6c", 0.166, 0.834, 0.6694], ["O", "6c", 0.4842, 0.5158, 0.4958]], "relaxed_in": "r²SCAN+U (U = 2.5 eV on Fe)", "starting_structure": "a guess, made by putting other elements into another crystal's structure, and relaxing or resizing it with learned potentials"}, "ground_state": {"method": "r²SCAN+U", "program": "dft", "energy_above_hull_meV_per_atom": 0, "band_gap_eV": 0.36, "magnetic_order": "ferrimagnetic", "kind_of_order_is_decided_in_this_method": false}, "notes_on_the_results": {"notes": ["With 1% less and more volume (steps of 0.01 in ln V), and the shape and atoms relaxed, in the same magnetic order, the pressure changes by +1.27 and −1.20 GPa, which is a bulk modulus of 123 GPa. Each 1% of volume changes a by 0.34% and c by 0.33%.", "The r²SCAN+U gap changes by −17 meV when squeezed and by +18 meV when stretched, so dE/d ln V is 1.73 eV and dE/dP is −14.0 meV per GPa.", "The gap stays direct, so the least direct gap has nearly the same slope.", "The integral of the spin density's size, which is 0.76 μB per atom, changes by −0.26% when squeezed and by +0.24% when stretched, so d ln m/d ln V is 0.25. The net moment doesn't change.", "The remaining notes are on the crystal's structure and ground state.", "The magnetic order is undecided, since the lowest states are too close to rank with confidence.", "Against the structure on which the magnetic orders were first compared, the lowest one's relaxation shifts atoms by up to 0.10 Å.", "The crystal has moments on Rh, which has no U, and in our tests on such compounds the gap in r²SCAN+U was typically a third of HSE06's.", "The ground state leaves out spin–orbit coupling, which is strong on Rh, and can change or remove the moments, and with them the order and any gap."]}, "run_times": {"this_property": ["r²SCAN+U relaxation in a fixed cell, 5 runs (30 atoms, 147 k-points, spin-polarised): from 31 s (1 step) to 2.1 min (5 steps) on 16 vCPUs (Intel Xeon), summing to 6.7 min.", "r²SCAN+U single point with band energies, 3 runs (30 atoms, 147 k-points, bands at 22 k-points, spin-polarised): 45 to 71 s each on 16 vCPUs (Intel Xeon), summing to 2.7 min.", "Together these used 2.5 vCPU-hours."]}}